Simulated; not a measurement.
{"formula": "Li3PrAs2", "space_group": "P-3m1", "property": "effective masses", "method": {"name": "r²SCAN without spin–orbit coupling or phonons, as the bare bands' conductivity masses, averaged over each edge's carriers at 300 K", "program": "Our DFT code and BoltzTraP2 26.3.1", "known_error": "We have no test with 4f electrons in the core, and in our tests against HSE06 with spin–orbit coupling, r²SCAN's mean masses were 8% off for the electrons of 12 semiconductors and 13% off for the holes of nine, which were mostly too light."}, "notes": ["A carrier's mass is the harmonic mean over directions.", "The distance to the next band is the least at one k-point, among the states within 0.1 eV of the edge.", "Real 4f levels, which are left out, can lie within the gap, and then take the place of a band edge.", "The remaining notes are on the crystal's structure and ground state.", "Pr is calculated as trivalent, with its 4f electrons held in the core, so their moment and levels are left out. Its PAW file is pslibrary's, regenerated with an added f projector that was set by agreement with VASP."], "caution": "The crystal's structure or ground state is in some doubt; see the notes after the results.", "structure": {"cell": {"a": 4.313, "c": 6.991}, "sites": [["Li", "1a", 0, 0, 0], ["Li", "2d", "1/3", "2/3", 0.1418], ["Pr", "1b", 0, 0, 0.5], ["As", "2d", "1/3", "2/3", 0.7598]], "relaxed_in": "r²SCAN", "starting_structure": "a calculated one, made by putting other elements into a structure from the Materials Project or the Crystallography Open Database and relaxing it with the learned potential PET-OMat"}, "values": {"electron_mass_mₑ": 0.3, "electron_masses_by_direction_mₑ": {"in the ab plane": 0.27, "along c": 0.42}, "electron_density_of_states_mass_mₑ": 0.84, "effective_density_of_conduction_states_at_300_K_per_cm3": 1.9e+19, "conduction_bottom_at": "L", "distance_to_the_next_conduction_band_eV": 2.31, "hole_mass_mₑ": 0.33, "hole_masses_by_direction_mₑ": {"in the ab plane": 1.0, "along c": 0.14}, "hole_density_of_states_mass_mₑ": 0.54, "effective_density_of_valence_states_at_300_K_per_cm3": 9.8e+18, "valence_top_at": "Γ", "distance_to_the_next_valence_band_eV": 0.11}, "ground_state": {"method": "r²SCAN", "program": "our DFT code", "energy_above_hull_meV_per_atom": 0, "magnetic_order_without_4f_moments": "none"}, "notes_on_the_results": {"notes": ["The remaining notes are on the crystal's structure and ground state.", "In r²SCAN, a gap as narrow as this crystal's is often half the real one, or less."]}, "run_times": {"this_property": ["Our DFT code, r²SCAN single point with band energies, 6 runs (6 atoms, 243 k-points): from 9 s (bands at 69 k-points) to 27 s (bands at 320 k-points) on 4 vCPUs (Intel Xeon), summing to 1.8 min.", "BoltzTraP2, band interpolation and Boltzmann transport (6 atoms, 4 bands, 624 irreducible k-points): 42 s on 4 vCPUs (Intel Xeon).", "Together these used 9.9 vCPU-minutes."]}}